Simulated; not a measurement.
{"formula": "CoP3", "space_group": "Im-3", "property": "Seebeck coefficient against doping and temperature", "of": {"carriers": "holes"}, "method": {"name": "Boltzmann equation at a constant relaxation time, on HSE06's bands with spin–orbit coupling, as our own script fitted them to its levels and r²SCAN's", "program": "The DFT code and BoltzTraP2 26.3.1", "known_error": "In our tests on five undoped semimetals at 300 K, it had the wrong sign in two, and missed the measured coefficients by 8 to 79 μV/K, while it gave another, Fe₂VAl, a false gap of about 1 eV. In later tests with the DFT code on ScAs and WSi₂, whose bands overlap by over 1 eV, it had the right signs, and missed their small coefficients by up to 7 μV/K. In our tests on 16 doped crystals with gaps under 1 eV in r²SCAN, it missed 66 measured coefficients by 20 μV/K in the median, and nine in ten by under 70."}, "notes": ["BoltzTraP2 interpolated the bands from 74 k-points that symmetry leaves distinct, and misses further points near the edges by about 1 meV.", "The undoped values hang on the gap, and the coefficient above all on the assumption that electrons and holes have the same relaxation time.", "Each mass is that of one parabolic band with as many holes and the same conductivity or Seebeck coefficient. Those are of the holes alone, and count the undoped crystal's own among them.", "While one sign of carrier conducts, the coefficient depends on how the relaxation time changes with energy, and not on its length. The second set of values has scattering in proportion to the density of states, which in doped crystals missed measurements by more, nearly always falling short, and sometimes had the wrong sign.", "The highest power factor is sought among the dopings of 10¹⁷ to 10²¹ per cm³ that give the coefficient the carriers' own sign, and leave the Fermi level within 0.5 eV of the gap.", "Doping only moves the Fermi level in the static crystal's bands, which is crude at 10²¹ per cm³. Phonon drag and polarons are left out, and whether the crystal can be so doped or so heated isn't calculated."], "caution": "Some of these results are doubtful; see the notes after them.", "structure": {"cell": {"a": 7.69}, "sites": [["Co", "8c", 0.25, 0.25, 0.25], ["P", "24g", 0, 0.1455, 0.3478]], "relaxed_in": "r²SCAN", "starting_structure": "a measured one from the Crystallography Open Database"}, "values": {"net_doping_per_cm3": [1e+18, 1e+19, 1e+20, 1e+21], "seebeck_coefficient_microvolt_per_K": {"300 K": [251, 101, 27, null], "600 K": [96, 153, 54, null], "900 K": [61, 108, 78, null]}, "seebeck_coefficient_with_scattering_by_density_of_states_microvolt_per_K": {"300 K": [210, 64, 9, null], "600 K": [183, 117, 20, null], "900 K": [142, 123, 33, null]}, "conductivity_over_relaxation_time_1e18_per_ohm_m_s": {"300 K": [0.17, 1.5, 12, null], "600 K": [0.65, 1.6, 11, null], "900 K": [2.0, 2.5, 11, null]}, "undoped_seebeck_coefficient_microvolt_per_K": {"300 K": 123, "600 K": 64, "900 K": 54}, "undoped_seebeck_coefficient_with_scattering_by_density_of_states_microvolt_per_K": {"300 K": 316, "600 K": 190, "900 K": 144}, "undoped_conductivity_over_relaxation_time_1e18_per_ohm_m_s": {"300 K": 0.041, "600 K": 0.61, "900 K": 2.0}, "undoped_carriers_of_each_sign_per_cm3": {"300 K": 1.8e+17, "600 K": 3e+18, "900 K": 1.1e+19}, "fermi_level_below_the_valence_band_top_eV": {"300 K": [-0.01, 0.09, 0.39, null], "600 K": [-0.01, 0.07, 0.38, null], "900 K": [0.04, 0.08, 0.37, null]}, "conductivity_mass_in_electron_masses": {"300 K": [0.17, 0.19, 0.24, null], "600 K": [0.19, 0.2, 0.25, null], "900 K": [0.21, 0.21, 0.25, null]}, "seebeck_mass_in_electron_masses": {"300 K": [0.16, 0.17, 0.19, null], "600 K": [0.17, 0.17, 0.19, null], "900 K": [0.18, 0.18, 0.2, null]}, "highest_power_factor_over_relaxation_time_1e10_W_per_m_K2_s": {"300 K": 1.6, "600 K": 4.3, "900 K": 7.3}, "doping_at_that_power_factor_per_cm3": {"300 K": 6e+18, "600 K": 2e+19, "900 K": 6e+19}, "seebeck_coefficient_at_that_power_factor_microvolt_per_K": {"300 K": 130, "600 K": 114, "900 K": 101}, "gap_of_these_bands_eV": 0.17}, "ground_state": {"method": "r²SCAN", "program": "dft", "energy_above_hull_meV_per_atom": 0, "magnetic_order": "none"}, "notes_on_the_results": {"notes": ["The bands are r²SCAN's, corrected by a fit to HSE06's own levels at 34 k-points. Near the edges the fit misses a point that is left out of it by about 5 meV, on average.", "The bands have a gap of 0.17 eV, against an overlap of 0.07 eV in r²SCAN with spin–orbit coupling.", "Within 0.3 eV of their top, the valence bands have maxima at Γ (one valley).", "If the real crystal has a gap, even HSE06 may leave it too narrow or closed, since the structure was relaxed without one, which can move the bonds that set it.", "The undoped crystal's own electrons and holes change the coefficient by 10 μV/K or more up to 10¹⁸ per cm³ at 300 K, up to 10¹⁹ at 600 K and up to 10¹⁹ at 900 K, and the second set's often at heavier doping and lower temperature too. Those values hang on the gap, and on giving electrons and holes the same relaxation time.", "A null Seebeck coefficient at one doping is where the Fermi level would lie over 0.5 eV beyond the gap, which wasn't calculated.", "The remaining notes are on the crystal's structure and ground state.", "The ground state's bands, in r²SCAN, touch or overlap only slightly, and that functional can close a real gap."]}, "run_times": {"this_property": ["r²SCAN+SOC single point with band energies, 7 runs (16 atoms, 256 k-points): from 14 s (bands at 4 k-points) to 34 s (bands at 92 k-points) on 16 vCPUs (AMD EPYC), summing to 2.8 min.", "Gaussian-process model of a hybrid's correction to the bands, 3 runs: 1 s each on 4 vCPUs (Intel Xeon), summing to 3 s.", "HSE06+SOC single point with band energies, 3 runs (16 atoms, 3×3×3 k-mesh, light settings): from 1.7 min (bands at 9 k-points) to 5.1 min (bands at 12 k-points) on 16 vCPUs, summing to 8.9 min.", "BoltzTraP2, band interpolation and Boltzmann transport (16 atoms, 7 bands, 74 irreducible k-points): 5 s on 4 vCPUs (Intel Xeon).", "BoltzTraP2, band interpolation and search for valleys (16 atoms, 7 bands, 74 irreducible k-points): 5 s on 4 vCPUs (Intel Xeon).", "Together these used 3.1 vCPU-hours."]}}